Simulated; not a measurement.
{"formula": "TiMn4Ga", "space_group": "C2/m", "property": "plasma frequency and Fermi velocity", "method": {"name": "r²SCAN", "program": "The DFT code and BoltzTraP2 26.3.1", "known_error": "In our tests on 28 metals, its plasma frequencies missed the measured ones by 13% in the median and were mostly too high, most of all in the magnets Fe and FeSn, at 1.7 and 2.6 times the measured."}, "notes": ["BoltzTraP2 interpolated the bands from 1730 irreducible k-points. The sums over the Fermi surface are at 300 K, without spin–orbit coupling. The plasma frequency is Drude's, unscreened. All electrons are taken to have one mean free path λ, which isn't calculated. Correlations that make electrons heavier are left out.", "These are the figures of the magnetic order that is given, and can change much with that order.", "The remaining notes are on the crystal's structure and ground state.", "r²SCAN can give a metal moments that are too large, or that the real one lacks, and can choose the wrong order.", "r²SCAN's large moments on Mn made several metals' volumes over 5% too large in our tests."], "caution": "The crystal's structure or ground state is in some doubt; see the notes after the results.", "values": {"plasma_frequency_eV": 2.42, "rms_fermi_velocity_1e5_m_per_s": 2.08, "resistivity_times_mean_free_path_1e-16_ohm_m2": 19.4, "lowest_plasma_frequency_eV": 1.91, "highest_plasma_frequency_eV": 2.73, "resistivity_times_mean_free_path_along_best_axis_1e-16_ohm_m2": 16.2, "resistivity_times_mean_free_path_along_worst_axis_1e-16_ohm_m2": 26.5}, "structure": {"cell": {"a": 8.65, "b": 3.981, "c": 5.438, "beta": 110.91}, "sites": [["Ti", "2a", 0, 0, 0], ["Mn", "4i", 0.3379, 0, 0.1638], ["Mn", "4i", 0.3262, 0, 0.6563], ["Ga", "2c", 0, 0, 0.5]], "relaxed_in": "r²SCAN", "starting_structure": "a calculated one from the Alexandria database"}, "ground_state": {"method": "r²SCAN", "program": "dft", "energy_above_hull_meV_per_atom": 36, "magnetic_order": "antiferromagnetic", "kind_of_order_is_decided_in_this_method": false}, "notes_on_the_results": {"notes": ["The plasma frequency is 2.73 eV along b, 2.55 at 3° from the normal to the ab plane and 1.91 at 3° from a, with a root mean square of 2.42. On their own k-mesh, these sums have 0.76 states per eV and atom at the Fermi level.", "The resistivity times λ is 16.2 × 10⁻¹⁶ Ω m² along b, 18.2 at 2° from the normal to the ab plane and 26.5 at 2° from a, with a harmonic mean of 19.4.", "The remaining notes are on the crystal's structure and ground state.", "The crystal's relaxation moved far from the starting structure.", "The magnetic order is undecided, since the lowest states are too close to rank with confidence."]}, "run_times": {"this_property": ["r²SCAN single point with band energies, 8 runs (12 atoms, 594 k-points, spin-polarised): from 70 s (bands at 242 k-points) to 2.0 min (bands at 320 k-points) on 16 vCPUs, summing to 12 min.", "BoltzTraP2, band interpolation and Boltzmann transport, 3 runs (12 atoms, 14 bands): from 6 s (242 irreducible k-points) to 18 s (1,730 irreducible k-points) on 4 vCPUs (AMD EPYC), summing to 31 s.", "Together these used 3.2 vCPU-hours."]}}